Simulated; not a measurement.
{"material": "amorphous Ta₅₁Mg₂₉Si₁₂Hf₈ oxide", "family": "amorphous high-κ oxides", "design": {"base": "Ta", "second": "Si", "second_percent": 12, "third": "Mg", "third_percent": 29, "fourth": "Hf", "fourth_percent": 8, "nitrogen": 0}, "nominal_atomic_percent": {"Hf": 2.7, "Mg": 9.78, "O": 66.27, "Si": 4.05, "Ta": 17.2}, "method": "One cell of this glass, which learned potentials quenched from the melt and DFT then relaxed. One cell's values scatter about the glass's. Springs kept the hot anions from pairing. So fast a quench leaves more disorder than a real glass has, and the composition may really crystallise or unmix. VASP then calculated the cells in r²SCAN+rVV10 at one k-point, without spin. A cell counts as relaxed if no force is over 0.15 eV/Å. A learned potential proposes how the ions follow a strain or a field, and directions in which it slides are pinned. That can leave one cell's modulus a fifth too high. The moduli are Voigt's averages, an upper bound. Neighbours are counted within 1.32 times the cation's usual distance to its three nearest anions, and their means are over the cations. The mean bond length averages each kind of bond's median. The formation energy is from the elements' crystals and molecules, whose runs had their own cutoff and k-meshes, with no correction. The electrons' responses are plain r²SCAN's. The spectrum is of independent electrons on a finer mesh, with the empty bands raised by HSE06's shift. Tauc's line is fitted where α is 30,000 to 200,000 per cm, and no gap is given where it ends well below the cells' lowest transitions. The index is at 633 nm, from ε∞ in a finite field, with that spectrum's dispersion.", "check_against_measurements": {"summary": "Against measurements on dense films and bulk glasses of oxides and oxynitrides, this method's mean error, and its root-mean-square error in a change, were: density 1% low and 5% (45 cases); Young's modulus 18% low and 21% (29 cases); index 1% high and 3% (34 cases); dielectric constant κ 3% low and 37% (76 cases); Tauc gap 13% low and 23% (31 cases, and 1 with no value). Over amorphous materials of all sorts, they were 1% high and 2% for 50 bond lengths, and 1% high and 13% for 53 coordination numbers. No formation energy or thermal conductivity was compared.", "properties": {"density": {"bar": "met", "least_change_taken_as_resolved": "12%"}, "Young's modulus": {"bar": "missed, with an error in a change of 21% (23% among films), against a bar of 11% and 64% for predicting no change", "least_change_taken_as_resolved": "26%"}, "refractive index": {"bar": "missed, with an error in a change of 4.1% among films, against a bar of 3.5% and 19% for predicting no change", "least_change_taken_as_resolved": "7%"}, "dielectric constant κ": {"bar": "missed, with an error in a change of 37% (45% among films), against a bar of 15% and 90% for predicting no change", "least_change_taken_as_resolved": "57%"}, "Tauc gap": {"bar": "missed, with an error in a change of 23%, against a bar of 9% and 39% for predicting no change", "least_change_taken_as_resolved": "26%"}, "mean bond length": {"bar": "missed, with an error in a change of 2.7% among films, against a bar of 2% and 22% for predicting no change", "least_change_taken_as_resolved": "4%"}, "mean coordination number": {"bar": "missed, with an error in a change of 13% (15% among films), against a bar of 10% and 69% for predicting no change", "least_change_taken_as_resolved": "17%"}}}, "atoms_in_the_cell": {"Hf": 3, "Mg": 10, "O": 69, "Si": 4, "Ta": 18}, "density_g_per_cm3": 6.621, "youngs_modulus_gpa": 107.805, "mean_coordination": 5.486, "mean_bond_length_angstrom": 1.973, "formation_energy_ev_per_atom": -3.096, "bulk_modulus_gpa": 92.577, "shear_modulus_gpa": 41.276, "failures": [], "structure_from_the_learned_potential": {"cubic_cell_side_angstrom": 11.023, "positions_angstrom": {"Hf": [[0.816, 6.726, 10.341], [10.804, 5.065, 5.084], [1.456, 10.385, 3.931]], "Mg": [[1.079, 9.741, 9.045], [5.36, 3.908, 10.349], [6.477, 1.238, 1.563], [8.717, 5.475, 10.916], [3.048, 7.397, 8.29], [10.603, 4.63, 8.212], [4.491, 0.418, 4.195], [3.662, 1.466, 0.546], [9.363, 10.853, 2.844], [7.653, 1.757, 4.32]], "O": [[6.16, 10.268, 4.277], [4.134, 5.162, 2.111], [4.739, 8.669, 6.198], [6.695, 9.11, 1.665], [10.293, 7.249, 1.209], [10.515, 5.475, 3.058], [1.62, 6.162, 1.185], [7.11, 1.885, 6.208], [8.317, 0.981, 9.231], [4.913, 6.848, 8.379], [0.356, 9.675, 5.396], [6.372, 4.466, 3.423], [1.422, 5.283, 6.358], [2.919, 2.833, 1.951], [3.901, 3.248, 4.463], [5.434, 2.836, 0.98], [2.935, 7.055, 10.335], [6.44, 2.891, 8.683], [2.913, 9.57, 8.401], [8.579, 4.24, 1.432], [7.076, 7.609, 5.367], [0.28, 0.365, 2.497], [0.524, 2.81, 9.059], [3.905, 5.867, 5.371], [0.313, 7.107, 4.682], [0.714, 1.423, 4.841], [9.094, 0.267, 4.758], [0.007, 0.205, 10.076], [1.797, 5.044, 9.265], [10.805, 9.446, 7.715], [7.929, 7.361, 10.896], [8.636, 9.017, 3.23], [2.271, 7.914, 6.222], [5.444, 0.124, 8.203], [9.529, 9.935, 0.982], [5.17, 6.05, 0.006], [5.193, 7.619, 3.582], [8.744, 5.583, 4.96], [2.18, 0.151, 0.544], [7.838, 6.777, 2.501], [5.148, 0.008, 0.765], [9.635, 2.337, 0.25], [7.568, 5.018, 7.179], [4.163, 8.502, 1.293], [10.498, 3.439, 6.292], [3.625, 0.325, 6.002], [1.445, 3.907, 4.275], [8.919, 3.265, 3.609], [7.577, 7.443, 8.235], [7.98, 10.541, 7.188], [3.201, 9.46, 4.075], [8.348, 1.408, 2.168], [7.087, 5.064, 9.747], [9.366, 8.392, 6.108], [1.858, 2.559, 6.889], [2.551, 7.017, 3.236], [10.284, 5.653, 9.871], [0.826, 8.977, 2.464], [0.833, 8.781, 10.757], [2.716, 0.852, 3.398], [10.951, 2.865, 2.199], [10.542, 0.99, 7.19], [5.708, 8.818, 10.255], [10.176, 6.224, 6.936], [5.752, 1.774, 3.327], [3.737, 4.047, 7.489], [9.024, 3.465, 8.732], [1.062, 7.467, 8.417], [3.561, 2.763, 9.996]], "Si": [[5.38, 9.432, 0.713], [9.311, 2.78, 1.923], [7.545, 4.09, 8.484], [0.381, 2.088, 6.302]], "Ta": [[0.647, 6.995, 2.736], [6.206, 7.079, 9.606], [3.662, 7.723, 4.734], [0.366, 7.907, 6.628], [6.782, 8.651, 3.791], [0.583, 10.342, 0.788], [9.999, 1.762, 9.602], [8.677, 8.259, 1.34], [3.609, 6.7, 1.033], [8.227, 6.799, 6.598], [1.481, 2.36, 3.118], [2.962, 4.33, 5.775], [8.117, 5.051, 3.24], [9.622, 10.392, 6.32], [4.78, 3.497, 2.759], [4.192, 10.136, 7.192], [7.004, 1.095, 7.828], [2.375, 3.413, 8.722]]}}, "structure_relaxed_by_dft": {"cubic_cell_side_angstrom": 10.962, "positions_angstrom": {"Hf": [[0.783, 6.675, 10.33], [10.773, 5.046, 5.072], [1.585, 10.371, 4.078]], "Mg": [[1.089, 9.62, 9.054], [5.333, 3.901, 10.304], [6.489, 1.24, 1.535], [8.61, 5.444, 10.854], [3.015, 7.264, 8.324], [10.547, 4.592, 8.227], [4.501, 0.257, 3.975], [3.668, 1.496, 0.569], [9.399, 10.794, 2.91], [7.636, 1.778, 4.277]], "O": [[6.178, 10.189, 4.236], [4.157, 5.152, 2.136], [4.757, 8.67, 6.074], [6.686, 9.087, 1.633], [10.256, 7.223, 1.186], [10.41, 5.476, 3.047], [1.608, 6.111, 1.216], [7.148, 1.953, 6.168], [8.188, 0.917, 9.128], [4.883, 6.812, 8.303], [0.192, 9.62, 5.271], [6.391, 4.419, 3.42], [1.469, 5.374, 6.313], [2.933, 2.876, 1.962], [3.933, 3.255, 4.498], [5.445, 2.838, 0.991], [2.908, 6.891, 10.286], [6.362, 2.832, 8.64], [2.951, 9.388, 8.526], [8.538, 4.202, 1.408], [7.042, 7.531, 5.336], [0.368, 0.384, 2.579], [0.515, 2.713, 9.051], [3.95, 5.885, 5.384], [0.315, 7.083, 4.676], [0.71, 1.459, 4.841], [9.024, 0.325, 4.766], [10.955, 0.145, 10.046], [1.644, 5.009, 9.161], [10.824, 9.473, 7.638], [7.884, 7.335, 10.829], [8.655, 8.958, 3.236], [2.294, 8.087, 6.146], [5.122, 0.289, 7.708], [9.526, 9.921, 1.018], [5.183, 6.063, 0.034], [5.22, 7.526, 3.467], [8.72, 5.525, 4.961], [2.195, 0.207, 0.553], [7.817, 6.765, 2.485], [5.13, 0.037, 0.767], [9.517, 2.249, 0.239], [7.494, 4.949, 7.127], [4.119, 8.491, 1.229], [10.482, 3.467, 6.331], [2.884, 10.932, 5.835], [1.46, 3.913, 4.274], [8.952, 3.248, 3.592], [7.566, 7.38, 8.214], [7.819, 10.425, 7.094], [3.327, 9.405, 3.846], [8.327, 1.382, 2.208], [7.022, 5.017, 9.686], [9.297, 8.337, 6.154], [1.876, 2.546, 6.886], [2.543, 6.962, 3.236], [10.166, 5.656, 9.825], [0.861, 8.945, 2.51], [0.908, 8.716, 10.775], [2.761, 0.904, 3.367], [10.93, 2.865, 2.109], [10.431, 1.016, 7.188], [5.703, 8.829, 10.149], [10.137, 6.179, 6.922], [5.723, 1.726, 3.307], [3.706, 4.081, 7.52], [8.964, 3.41, 8.694], [1.037, 7.457, 8.391], [3.546, 2.796, 9.999]], "Si": [[5.359, 9.4, 0.678], [9.285, 2.749, 1.891], [7.476, 4.018, 8.432], [0.384, 2.09, 6.312]], "Ta": [[0.64, 6.991, 2.725], [6.172, 7.059, 9.541], [3.726, 7.685, 4.64], [0.37, 7.887, 6.582], [6.809, 8.564, 3.757], [0.63, 10.293, 0.847], [9.884, 1.67, 9.52], [8.639, 8.248, 1.316], [3.605, 6.66, 1.067], [8.193, 6.715, 6.58], [1.481, 2.356, 3.1], [2.985, 4.348, 5.78], [8.137, 5.031, 3.218], [9.536, 10.348, 6.303], [4.786, 3.472, 2.774], [3.87, 9.983, 7.038], [6.86, 1.051, 7.69], [2.332, 3.378, 8.718]]}}, "run_times": ["melt and quench on the learned potential PET-MAD-S 1.6 (with VASP's single points, to correct its pressure), 6 runs (97 to 104 atoms): 5,384 to 6,916 s each on 4 vCPUs (AMD EPYC).", "r²SCAN+rVV10 relaxation in VASP, 6 runs (97 to 104 atoms): 283 to 1,021 s each on 16 vCPUs (AMD EPYC, Intel Xeon).", "r²SCAN response to a field in VASP, 4 runs (97 to 104 atoms): 1,060 to 1,998 s each on 16 vCPUs (AMD EPYC, Intel Xeon).", "r²SCAN+rVV10 force constants in VASP, 4 runs (97 to 104 atoms): 538 to 1,090 s each on 16 vCPUs (AMD EPYC, Intel Xeon).", "r²SCAN+rVV10 elastic constants in VASP, 6 runs (97 to 104 atoms): 828 to 1,269 s each on 16 vCPUs (AMD EPYC, Intel Xeon).", "HSE06 levels in VASP, 4 runs (97 to 104 atoms): 219 to 363 s each on 16 vCPUs (AMD EPYC).", "r²SCAN optical spectrum in VASP, 4 runs (97 to 104 atoms): 629 to 1,020 s each on 16 vCPUs (AMD EPYC)."]}